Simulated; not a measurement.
{"formula": "Y2ScSbO7", "space_group": "Imma", "property": "refractive index and optical absorption", "method": {"name": "r²SCAN by independent particles, moved to HSE06's gap, without excitons, local fields, phonons or spin–orbit coupling", "program": "dft", "known_error": "In our tests on 54 crystals with direct gaps over 1.2 eV, it missed the refractive index measured below the gap by 3% on average, while Abbe numbers were about a quarter too high, and absorption near the edge was often only half the measured."}, "notes": ["If p, d or f levels of Sb form a band edge, spin–orbit coupling mixes them, which can brighten a weak or forbidden transition, though not one that parity forbids, and can shrink the spread between polarisations.", "The remaining notes are on the crystal's structure and ground state.", "The gap in r²SCAN is typically 20 to 30% too narrow, by our tests."], "values": {"refractive_index_at_long_wavelengths": 1.94, "electronic_permittivity": 3.77, "refractive_index_at_589_nm": 1.97, "refractive_index_at_589_nm_by_polarisation": {"along a": 1.98, "along b": 1.97, "along c": 1.97}, "birefringence_at_long_wavelengths": 0.016, "birefringence_at_589_nm": 0.018, "abbe_number": 44, "onset_of_direct_absorption_at_1_per_μm_eV": 5.24, "onset_above_band_gap_eV": 0.5, "onset_of_direct_absorption_at_10_per_μm_eV": 6.07, "direct_absorption_at_589_nm_per_μm": 0, "efficiency_of_an_ideal_solar_cell_0.5_μm_thick_by_direct_absorption_percent": 0.0}, "structure": {"cell": {"a": 7.274, "b": 7.374, "c": 10.327}, "sites": [["Y", "4a", 0, 0, 0], ["Y", "4c", 0.25, 0.25, 0.25], ["Sc", "4d", 0.25, 0.25, 0.75], ["Sb", "4b", 0, 0, 0.5], ["O", "4e", 0, 0.25, 0.1293], ["O", "4e", 0, 0.25, 0.4281], ["O", "4e", 0, 0.25, 0.8495], ["O", "16j", 0.2006, 0.0291, 0.6255]], "relaxed_in": "r²SCAN", "starting_structure": "a guess, made by putting other elements into another crystal's structure, and relaxing or resizing it with learned potentials"}, "ground_state": {"method": "r²SCAN", "program": "dft", "energy_above_hull_meV_per_atom": 0, "magnetic_order": "none"}, "notes_on_the_results": {"notes": ["Every transition is moved up by 1.08 eV, which makes the least direct gap 4.92 eV, as in HSE06. The band gap in HSE06 is 4.74 eV, and without phonons nothing is absorbed between the two.", "The transition across r²SCAN's least direct gap, at Γ, is weak: its Kane energy 2|p|²/m is 0.68 eV, as a mean over polarisations (2.1 along a, 0.00 along b and 0.00 along c). The first transition at that point whose mean Kane energy is 1 eV or more lies 0.35 eV higher.", "Direct absorption that is under 1 per μm, but can still matter in a thick piece, begins at the least direct gap of 4.92 eV.", "Some polarisation reaches 1 per μm at 4.95 eV, and at 5.70 eV all of them do, a spread of 0.74 eV. By axis, it is first reached at 4.95 eV along a, 5.28 eV along b and 5.70 eV along c.", "Up to 12 eV, the mean ε₂, smoothed, has peaks of 5.5 at 8.4 eV and 5.6 at 10.9 eV.", "The onsets share the error of HSE06's gap. In our tests on crystals other than halides to which it gave 4 to 6 eV, HSE06 missed 14 measured band gaps by 0.4 eV on average, nearly always too narrow, and 28 edges of absorption by as much, either way."]}, "run_times": {"this_property": ["HSE06 single point with band energies (22 atoms, 3×3×3 k-mesh, bands at 5 k-points): 24 s on 16 vCPUs (AMD EPYC).", "r²SCAN single point with independent-particle optics, 2 runs (22 atoms, 4×4×4 k-mesh): 28 s (1 k-point for the optics, 67 empty bands) and 10 min (92 empty bands) on 4 vCPUs (AMD EPYC).", "Together these used 48 vCPU-minutes."]}}